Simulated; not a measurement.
{"formula": "Ba2In6Ga3", "space_group": "P-62m", "property": "plasma frequency and Fermi velocity", "method": {"name": "r²SCAN", "program": "The DFT code and BoltzTraP2 26.3.1", "known_error": "In our tests on 28 metals, its plasma frequencies missed the measured ones by 13% in the median and were mostly too high, most of all in the magnets Fe and FeSn, at 1.7 and 2.6 times the measured."}, "notes": ["BoltzTraP2 interpolated the bands from 2700 irreducible k-points. The sums over the Fermi surface are at 300 K, without spin–orbit coupling. The plasma frequency is Drude's, unscreened. All electrons are taken to have one mean free path λ, which isn't calculated. Correlations that make electrons heavier are left out."], "structure": {"cell": {"a": 8.412, "c": 4.98}, "sites": [["Ba", "2c", "1/3", "2/3", 0], ["In", "3f", 0.2018, 0, 0], ["In", "3g", 0.6915, 0, 0.5], ["Ga", "3g", 0.3598, 0, 0.5]], "relaxed_in": "r²SCAN", "starting_structure": "a calculated one from the Alexandria database"}, "values": {"plasma_frequency_eV": 2.91, "rms_fermi_velocity_1e5_m_per_s": 4.9, "resistivity_times_mean_free_path_1e-16_ohm_m2": 32.2, "lowest_plasma_frequency_eV": 2.53, "highest_plasma_frequency_eV": 3.54, "resistivity_times_mean_free_path_along_best_axis_1e-16_ohm_m2": 23.5, "resistivity_times_mean_free_path_along_worst_axis_1e-16_ohm_m2": 39.4}, "ground_state": {"method": "r²SCAN", "program": "dft", "energy_above_hull_meV_per_atom": 64, "magnetic_order": "none"}, "notes_on_the_results": {"notes": ["The plasma frequency is 2.53 eV in the ab plane and 3.54 along c, with a root mean square of 2.91. On their own k-mesh, these sums have 0.37 states per eV and atom at the Fermi level.", "The resistivity times λ is 39.4 × 10⁻¹⁶ Ω m² in the ab plane and 23.5 along c, with a harmonic mean of 32.2."]}, "run_times": {"this_property": ["r²SCAN single point with band energies (11 atoms, 200 k-points, bands at 42 k-points): 35 s on 4 vCPUs (AMD EPYC).", "r²SCAN single point with band energies, 11 runs (11 atoms, 200 k-points): from 19 s (bands at 70 k-points) to 95 s (bands at 1,350 k-points) on 16 vCPUs (AMD EPYC), summing to 8.2 min.", "BoltzTraP2, band interpolation and Boltzmann transport, 6 runs (11 atoms, 5 bands): from 4 s (42 irreducible k-points) to 65 s (2,700 irreducible k-points) on 4 vCPUs (AMD EPYC), summing to 98 s.", "Together these used 2.3 vCPU-hours."]}}